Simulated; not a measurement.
{"formula": "Rb2InTiI6", "space_group": "P-1", "property": "Bader charges", "method": {"name": "r²SCAN+U+rVV10 (U = 1.4 eV on Ti), with Bader's analysis of the density", "program": "our DFT code", "known_error": "In our tests on over 100 crystals, our DFT code's and VASP's mean charges of an element differed by 0.01 e in the median, and by about 0.3 e at most, in perchlorates, where our DFT code's match a calculation with all the electrons."}, "notes": ["A Bader charge is not an oxidation state: in a salt it's usually smaller, and in an alloy it also counts how the atoms share the space.", "Our own script averages the atoms' charges, and gives any maximum of the density on a bond between two like atoms of a non-metal or metalloid to those atoms.", "The values leave out spin–orbit coupling.", "The remaining notes are on the crystal's structure and ground state.", "In our tests on five chlorides and bromides, the gap in r²SCAN with a U was up to 1.5 eV too narrow.", "r²SCAN+U+rVV10 can choose the wrong magnetic order, or give one to a crystal that really has none.", "A U can give moments to a compound with one d electron that really has none, as it does the metal SrVO₃, and VO₂, whose ions really pair.", "With a U, an order of the d orbitals can distort a crystal far more than it really does."], "values": {"mean_charges_e": {"Rb": 0.86, "In": 0.67, "Ti": 1.64, "I": -0.67}, "mean_basin_volumes_Å3": {"Rb": 32.1, "In": 29.2, "Ti": 11.8, "I": 52.1}}, "structure": {"cell": {"a": 7.994, "b": 8.255, "c": 8.532, "alpha": 62.31, "beta": 62.85, "gamma": 63.31}, "sites": [["Rb", "2i", 0.2562, 0.2265, 0.2668], ["In", "1a", 0, 0, 0], ["Ti", "1h", 0.5, 0.5, 0.5], ["I", "2i", 0.1798, 0.3531, 0.6746], ["I", "2i", 0.2727, 0.7856, 0.6807], ["I", "2i", 0.3584, 0.7556, 0.1902]], "relaxed_in": "r²SCAN+U+rVV10 (U = 1.4 eV on Ti)", "starting_structure": "a calculated one from the Alexandria database"}, "ground_state": {"method": "r²SCAN+U+rVV10", "program": "our DFT code", "energy_above_hull_meV_per_atom": 43, "magnetic_order": "antiferromagnetic"}, "notes_on_the_results": {"notes": ["The remaining notes are on the crystal's structure and ground state.", "The crystal's relaxation began in space group R-3 with 10 atoms in the primitive cell, and didn't keep that symmetry."]}, "run_times": {"this_property": ["Our DFT code, r²SCAN+U+rVV10 single point with Bader charges (20 atoms, 60 k-points, spin-polarised): 3.7 min on 16 vCPUs (Intel Xeon)."]}}